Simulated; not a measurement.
{"material": "amorphous ZrO₂ on monolayer WS₂", "family": "amorphous insulators on monolayer channels", "design": {"channel": "WS2", "host": "Zr", "guest": null, "share": 0.2, "nitrogen": 0}, "what": "one periodic stack of amorphous ZrO₂ and monolayer WS₂, with two interfaces", "formula": "W12Zr37H8O78S24", "method": "A stack is periodic, with one perfect trigonal prismatic sheet of 12 formula units between the two faces of a film of the insulator. The film was melted and quenched alone by the learned potential PET-MAD, with every mass set to 25 u, and four hydrogens on each face, which extra anions balance (two H₂O in an oxide). Restraints kept it within 21 Å, the anions apart, and each hydrogen on an anion near its face. That potential, with D3's dispersion, laid the sheet on the film and set the stack's height. Then r²SCAN+rVV10 relaxed its atoms for up to about eight steps at Γ, and r²SCAN at one other k-point lined up the sheet and the film's middle by the potentials at their atoms. The insulator's edges are medians over 6 cells of the glass alone, which PET-MAD quenched and r²SCAN relaxed. They are from PBE0 with 1/ε∞ of exact exchange, in one snapshot of PET-MAD's zero-point and 300 K vibrations. The sheet is cut from the 2H crystal, as r²SCAN+rVV10 relaxes that. Its edges are the free sheet's in HSE06, each moved as spin–orbit coupling moves r²SCAN's. The code is our DFT code, but for the crystal, the spin–orbit shifts and the glass's ε∞, which are VASP's.", "check_against_measurements": {"summary": "This method failed its check, against 20 barriers for holes by photoemission on MoS₂ and WS₂ of one or more layers. A change of insulator was 1.31 eV off (root mean square), where 0.5 was allowed and predicting no change gives 1.28. The values were 1.0 eV off, and the worst, one each of TiO₂ and ZnO, 2.5 eV. Three changes of channel on silica were 0.95 eV off, against 0.57. Six conduction edges by internal photoemission were from 0.4 eV too low to 1.4 eV too high. These figures are from before hydrogen was tethered to the anions in the melt. The channel's gap, which the barrier for electrons subtracts, is unchecked, as are the density, the permittivity and the bonds.", "properties": {}}, "caveats": ["The barriers rest on the dipoles of the film's faces, which the potential and the assumed amount of hydrogen set, and the standard errors leave that out. The potential feels no long-range field, and nothing keeps a film unpolarised. So a stack's barriers are for the film's middle, between faces whose own can differ by 2 eV. An insulator that is grown on a sheet may meet it quite differently, and its screening of the sheet's gap isn't included.", "A stack has a gap if r²SCAN gives it over 0.3 eV at its one k-point. The others are averaged in, and the mean is unsound if they are the majority.", "By our own rule, a cell is partly crystallised if its cations' strongest Bragg peak is over half a perfect crystal's. Glassy ones have 0.15 to 0.4 of it, and some lie between.", "The hybrid's gaps of these glasses can miss those of real films by about 2 eV either way. Silica's is 9.9 eV against a measured 8.9 (Afanas'ev and Stesmans, 2000).", "The quick quench leaves defects in some films, such as molecules of water, or silicon with under four anions."], "against_photoemission": "In this design's mean, the barrier for holes is 0.22 eV below one group's measured value.", "this_stack": {"electron_barrier_ev": 1.179, "hole_barrier_ev": 2.179, "r2scan_gap_at_one_k_point_ev": 2.485}, "mean_of_all_stacks": {"electron_barrier_ev": 1.363, "hole_barrier_ev": 1.994, "percent_with_a_gap": 100.0}, "partly_crystallised": false, "strongest_bragg_peak_of_the_cations": 0.353, "closest_pair_across_without_hydrogen": {"atoms": "S–O", "angstrom": 3.06}, "hydrogens_on_no_anion": 0, "oxygens_with_two_or_more_hydrogens": 0, "quench_ps": 14.7, "structure_from_learned_potential": {"lattice_angstrom": [[10.97, 0.0, 0.0], [-5.485, 9.5, 0.0], [0.0, 0.0, 24.863]], "sites_fractional": [["W", 0.1687, 0.6718, 0.0567], ["S", 0.8358, 0.3375, 0.9943], ["S", 0.8347, 0.3372, 0.1196], ["W", 0.3354, 0.0045, 0.0568], ["S", 0.002, 0.6712, 0.9941], ["S", 0.0025, 0.6708, 0.1201], ["W", 0.1686, 0.1715, 0.0571], ["S", 0.8351, 0.836, 0.9955], ["S", 0.8357, 0.8382, 0.1204], ["W", 0.3365, 0.5044, 0.0569], ["S", 0.0019, 0.1709, 0.9946], ["S", 0.0019, 0.1717, 0.1203], ["W", 0.5019, 0.8375, 0.0573], ["S", 0.1687, 0.5039, 0.9943], ["S", 0.1697, 0.5055, 0.1189], ["W", 0.5017, 0.3376, 0.0568], ["S", 0.1682, 0.004, 0.9942], ["S", 0.1692, 0.0054, 0.1193], ["W", 0.6681, 0.6705, 0.0578], ["S", 0.3352, 0.3374, 0.994], ["S", 0.3356, 0.3378, 0.1199], ["W", 0.8361, 0.0045, 0.0576], ["S", 0.503, 0.6719, 0.9944], ["S", 0.5017, 0.6716, 0.1202], ["W", 0.6684, 0.1711, 0.057], ["S", 0.336, 0.8381, 0.994], ["S", 0.3351, 0.8382, 0.1196], ["W", 0.836, 0.5046, 0.0571], ["S", 0.5022, 0.1709, 0.9939], ["S", 0.5019, 0.1712, 0.1194], ["W", 0.0024, 0.8372, 0.0574], ["S", 0.6695, 0.505, 0.9945], ["S", 0.669, 0.5036, 0.12], ["W", 0.0019, 0.3371, 0.0571], ["S", 0.6688, 0.0041, 0.9947], ["S", 0.669, 0.0049, 0.1198], ["O", 0.2029, 0.852, 0.7602], ["Zr", 0.7853, 0.8125, 0.5811], ["Zr", 0.2529, 0.3097, 0.5203], ["O", 0.6514, 0.6223, 0.4458], ["Zr", 0.9874, 0.4453, 0.6806], ["Zr", 0.4888, 0.6448, 0.7766], ["O", 0.981, 0.3241, 0.7548], ["Zr", 0.777, 0.9572, 0.8156], ["O", 0.4173, 0.2083, 0.5946], ["O", 0.8161, 0.2412, 0.6712], ["Zr", 0.946, 0.2951, 0.2943], ["O", 0.5765, 0.0956, 0.3462], ["O", 0.9031, 0.7734, 0.7528], ["O", 0.9771, 0.9851, 0.6036], ["O", 0.6072, 0.0821, 0.4504], ["Zr", 0.1083, 0.9002, 0.3022], ["O", 0.1362, 0.3955, 0.4987], ["Zr", 0.1265, 0.9763, 0.793], ["O", 0.7696, 0.9716, 0.6402], ["Zr", 0.8706, 0.9705, 0.3242], ["Zr", 0.9353, 0.1718, 0.614], ["O", 0.6774, 0.8756, 0.5119], ["Zr", 0.2155, 0.1331, 0.6409], ["Zr", 0.5553, 0.1667, 0.6401], ["O", 0.2167, 0.918, 0.235], ["Zr", 0.8568, 0.3524, 0.5305], ["O", 0.6887, 0.3027, 0.5794], ["O", 0.0392, 0.1566, 0.6831], ["O", 0.2066, 0.9419, 0.6081], ["O", 0.9801, 0.3848, 0.5986], ["Zr", 0.1598, 0.0748, 0.4203], ["O", 0.7119, 0.6017, 0.5567], ["O", 0.4074, 0.8135, 0.3977], ["O", 0.7037, 0.8669, 0.7367], ["O", 0.4109, 0.675, 0.4877], ["O", 0.7928, 0.0924, 0.279], ["O", 0.596, 0.5253, 0.7563], ["O", 0.447, 0.5726, 0.379], ["Zr", 0.5685, 0.869, 0.6755], ["O", 0.4518, 0.3707, 0.4887], ["Zr", 0.7847, 0.5933, 0.7161], ["O", 0.107, 0.9708, 0.6981], ["O", 0.8531, 0.988, 0.8903], ["O", 0.0023, 0.1297, 0.4544], ["O", 0.1954, 0.1045, 0.5095], ["Zr", 0.4627, 0.3045, 0.7384], ["O", 0.2882, 0.623, 0.5818], ["O", 0.2532, 0.1927, 0.7767], ["O", 0.5342, 0.9805, 0.6048], ["O", 0.6697, 0.8331, 0.2894], ["O", 0.7317, 0.106, 0.8115], ["O", 0.9442, 0.8125, 0.5211], ["O", 0.1764, 0.46, 0.6843], ["Zr", 0.8994, 0.93, 0.6983], ["Zr", 0.5711, 0.9636, 0.286], ["Zr", 0.1782, 0.829, 0.6785], ["O", 0.6152, 0.3624, 0.6787], ["O", 0.3121, 0.4722, 0.7871], ["O", 0.0073, 0.3969, 0.2272], ["O", 0.2671, 0.0235, 0.3544], ["O", 0.8877, 0.741, 0.3048], ["O", 0.3229, 0.3308, 0.6837], ["O", 0.8383, 0.1545, 0.5411], ["O", 0.9879, 0.5684, 0.516], ["Zr", 0.7532, 0.2374, 0.753], ["O", 0.641, 0.7373, 0.8398], ["Zr", 0.0843, 0.3377, 0.4124], ["Zr", 0.5528, 0.7393, 0.4274], ["O", 0.1408, 0.4333, 0.3336], ["Zr", 0.7952, 0.0624, 0.4637], ["O", 0.7266, 0.9188, 0.4002], ["Zr", 0.1902, 0.6065, 0.5019], ["Zr", 0.4218, 0.9668, 0.7664], ["O", 0.9673, 0.179, 0.3565], ["O", 0.3289, 0.0174, 0.8309], ["Zr", 0.6871, 0.271, 0.4001], ["Zr", 0.1539, 0.3056, 0.7455], ["O", 0.557, 0.7399, 0.6053], ["Zr", 0.1577, 0.9098, 0.5297], ["O", 0.5927, 0.0581, 0.7106], ["Zr", 0.8273, 0.624, 0.481], ["O", 0.0262, 0.0154, 0.2746], ["O", 0.3797, 0.1092, 0.6928], ["O", 0.5582, 0.2135, 0.7793], ["O", 0.9402, 0.6632, 0.4163], ["O", 0.0091, 0.6392, 0.6679], ["Zr", 0.4755, 0.8175, 0.5514], ["Zr", 0.8892, 0.5905, 0.3447], ["O", 0.3971, 0.7723, 0.2918], ["O", 0.2861, 0.8184, 0.5253], ["Zr", 0.4984, 0.4274, 0.4105], ["O", 0.2559, 0.2974, 0.4177], ["Zr", 0.4107, 0.0001, 0.4054], ["O", 0.0471, 0.9172, 0.8641], ["O", 0.4724, 0.824, 0.7888], ["O", 0.6761, 0.4509, 0.3722], ["O", 0.8461, 0.4564, 0.7405], ["O", 0.4129, 0.4436, 0.5765], ["O", 0.1077, 0.6988, 0.3262], ["O", 0.4801, 0.2211, 0.4127], ["O", 0.1614, 0.5595, 0.4223], ["O", 0.1523, 0.2546, 0.5922], ["Zr", 0.5682, 0.393, 0.5544], ["O", 0.5093, 0.0203, 0.2225], ["Zr", 0.3508, 0.5265, 0.6347], ["O", 0.796, 0.7338, 0.6547], ["O", 0.8707, 0.2872, 0.4449], ["O", 0.0008, 0.943, 0.3777], ["O", 0.9655, 0.0379, 0.778], ["O", 0.2301, 0.9436, 0.4508], ["O", 0.7163, 0.4046, 0.4847], ["O", 0.3611, 0.8358, 0.6883], ["O", 0.4659, 0.6536, 0.6968], ["Zr", 0.2576, 0.6491, 0.3452], ["O", 0.8483, 0.3752, 0.3377], ["H", 0.2001, 0.9629, 0.2046], ["H", 0.612, 0.7329, 0.2929], ["H", 0.0703, 0.4494, 0.1983], ["H", 0.4073, 0.9824, 0.2214], ["H", 0.9834, 0.9412, 0.8826], ["H", 0.3857, 0.1047, 0.8496], ["H", 0.6918, 0.6937, 0.8537], ["H", 0.8035, 0.9512, 0.9235]]}, "structure_after_r2scan": {"lattice_angstrom": [[10.97, 0.0, 0.0], [-5.485, 9.5, 0.0], [0.0, 0.0, 24.863]], "sites_fractional": [["W", 0.1658, 0.6748, 0.0592], ["S", 0.8323, 0.3408, 0.996], ["S", 0.8311, 0.3403, 0.1222], ["W", 0.3328, 0.0073, 0.059], ["S", 0.9991, 0.6741, 0.9961], ["S", 0.999, 0.6736, 0.1227], ["W", 0.1657, 0.1749, 0.0591], ["S", 0.8321, 0.8387, 0.9969], ["S", 0.8326, 0.8408, 0.1229], ["W", 0.333, 0.5075, 0.0592], ["S", 0.9995, 0.1751, 0.9963], ["S", 0.9989, 0.1738, 0.1225], ["W", 0.4988, 0.8405, 0.0594], ["S", 0.1656, 0.5074, 0.9963], ["S", 0.1664, 0.5081, 0.1219], ["W", 0.4987, 0.3403, 0.0592], ["S", 0.1653, 0.0072, 0.9961], ["S", 0.1659, 0.0084, 0.1215], ["W", 0.6655, 0.6738, 0.0599], ["S", 0.3325, 0.341, 0.996], ["S", 0.3324, 0.3407, 0.1224], ["W", 0.8328, 0.0072, 0.0593], ["S", 0.4996, 0.6741, 0.9963], ["S", 0.4988, 0.6742, 0.1228], ["W", 0.6655, 0.1743, 0.0592], ["S", 0.3325, 0.8406, 0.9959], ["S", 0.3325, 0.8409, 0.1224], ["W", 0.8324, 0.5073, 0.0592], ["S", 0.4989, 0.174, 0.9959], ["S", 0.4988, 0.1739, 0.1224], ["W", 0.9988, 0.84, 0.0595], ["S", 0.6656, 0.5076, 0.9963], ["S", 0.6654, 0.5065, 0.1226], ["W", 0.9983, 0.3404, 0.0594], ["S", 0.6654, 0.0073, 0.9964], ["S", 0.6662, 0.0075, 0.1223], ["O", 0.2077, 0.8568, 0.7585], ["Zr", 0.7904, 0.815, 0.5799], ["Zr", 0.2497, 0.3032, 0.5183], ["O", 0.6504, 0.6236, 0.4384], ["Zr", 0.9942, 0.4501, 0.6801], ["Zr", 0.4942, 0.6481, 0.7756], ["O", 0.9877, 0.3285, 0.7532], ["Zr", 0.791, 0.9621, 0.8154], ["O", 0.4212, 0.2074, 0.5923], ["O", 0.8244, 0.2439, 0.6702], ["Zr", 0.9234, 0.2641, 0.2962], ["O", 0.5768, 0.0998, 0.3499], ["O", 0.9117, 0.7801, 0.7527], ["O", 0.9806, 0.9855, 0.6042], ["O", 0.6069, 0.0722, 0.4531], ["Zr", 0.1053, 0.8974, 0.3047], ["O", 0.1498, 0.4055, 0.4947], ["Zr", 0.1302, 0.9797, 0.7916], ["O", 0.7744, 0.9756, 0.6409], ["Zr", 0.8587, 0.9452, 0.3294], ["Zr", 0.9371, 0.1757, 0.6139], ["O", 0.7024, 0.8911, 0.5202], ["Zr", 0.2188, 0.1354, 0.6396], ["Zr", 0.5583, 0.1676, 0.6372], ["O", 0.2119, 0.918, 0.2372], ["Zr", 0.8663, 0.3643, 0.53], ["O", 0.6955, 0.3099, 0.5784], ["O", 0.0453, 0.1613, 0.6813], ["O", 0.2087, 0.9438, 0.6068], ["O", 0.9867, 0.3936, 0.5983], ["Zr", 0.161, 0.0693, 0.4205], ["O", 0.7134, 0.6042, 0.5531], ["O", 0.4214, 0.8276, 0.3762], ["O", 0.7088, 0.8678, 0.7372], ["O", 0.4314, 0.7127, 0.4757], ["O", 0.7686, 0.0543, 0.2864], ["O", 0.6009, 0.5272, 0.7548], ["O", 0.4324, 0.552, 0.3738], ["Zr", 0.5725, 0.8713, 0.6756], ["O", 0.4519, 0.3792, 0.4872], ["Zr", 0.7925, 0.5996, 0.7162], ["O", 0.1124, 0.9757, 0.697], ["O", 0.8511, 0.9937, 0.892], ["O", 0.0135, 0.1381, 0.4584], ["O", 0.2037, 0.1, 0.5076], ["Zr", 0.4686, 0.3076, 0.7367], ["O", 0.3031, 0.6241, 0.5733], ["O", 0.2582, 0.1944, 0.7747], ["O", 0.5419, 0.9848, 0.6027], ["O", 0.6362, 0.7915, 0.3153], ["O", 0.7377, 0.1047, 0.8085], ["O", 0.946, 0.8138, 0.5184], ["O", 0.1839, 0.465, 0.6819], ["Zr", 0.9042, 0.9336, 0.6966], ["Zr", 0.5472, 0.9342, 0.298], ["Zr", 0.183, 0.8329, 0.6769], ["O", 0.6197, 0.3618, 0.6778], ["O", 0.3185, 0.4745, 0.7856], ["O", 0.987, 0.3542, 0.2265], ["O", 0.2658, 0.0215, 0.3556], ["O", 0.8729, 0.7442, 0.3083], ["O", 0.3276, 0.3324, 0.682], ["O", 0.8453, 0.1676, 0.5413], ["O", 0.0025, 0.5796, 0.5122], ["Zr", 0.758, 0.2391, 0.7512], ["O", 0.6448, 0.7446, 0.8385], ["Zr", 0.0874, 0.337, 0.4104], ["Zr", 0.551, 0.7344, 0.4112], ["O", 0.1235, 0.419, 0.3302], ["Zr", 0.8032, 0.0653, 0.4665], ["O", 0.7376, 0.9204, 0.4047], ["Zr", 0.2036, 0.616, 0.4965], ["Zr", 0.4256, 0.973, 0.7643], ["O", 0.961, 0.1669, 0.3595], ["O", 0.3319, 0.0206, 0.8301], ["Zr", 0.6878, 0.2685, 0.4008], ["Zr", 0.1598, 0.3088, 0.7438], ["O", 0.5605, 0.7415, 0.6052], ["Zr", 0.1598, 0.9034, 0.529], ["O", 0.5974, 0.0621, 0.7085], ["Zr", 0.8248, 0.6294, 0.4769], ["O", 0.0223, 0.0125, 0.2802], ["O", 0.384, 0.1101, 0.6913], ["O", 0.5615, 0.2139, 0.7781], ["O", 0.9283, 0.6405, 0.4112], ["O", 0.0131, 0.6431, 0.6675], ["Zr", 0.49, 0.8256, 0.5487], ["Zr", 0.8725, 0.5789, 0.3395], ["O", 0.3781, 0.736, 0.2801], ["O", 0.2984, 0.8255, 0.5246], ["Zr", 0.4907, 0.4182, 0.4081], ["O", 0.2553, 0.2906, 0.4147], ["Zr", 0.4145, 0.9997, 0.41], ["O", 0.0427, 0.9244, 0.8619], ["O", 0.4713, 0.825, 0.7826], ["O", 0.6643, 0.4367, 0.3681], ["O", 0.8505, 0.4582, 0.7393], ["O", 0.4146, 0.4393, 0.5764], ["O", 0.0904, 0.6878, 0.3197], ["O", 0.4774, 0.2125, 0.4181], ["O", 0.1751, 0.566, 0.4168], ["O", 0.1522, 0.2533, 0.5895], ["Zr", 0.571, 0.3953, 0.5522], ["O", 0.5009, 0.0083, 0.2353], ["Zr", 0.3581, 0.5315, 0.632], ["O", 0.7983, 0.7344, 0.6552], ["O", 0.8736, 0.2886, 0.4447], ["O", 0.9966, 0.9309, 0.3828], ["O", 0.975, 0.0467, 0.7752], ["O", 0.2237, 0.9282, 0.4491], ["O", 0.7203, 0.4104, 0.4832], ["O", 0.3647, 0.8384, 0.6844], ["O", 0.4701, 0.6551, 0.6958], ["Zr", 0.2398, 0.6341, 0.3356], ["O", 0.8397, 0.3639, 0.3362], ["H", 0.2014, 0.9684, 0.2074], ["H", 0.596, 0.7048, 0.2953], ["H", 0.0685, 0.4112, 0.2047], ["H", 0.4002, 0.9733, 0.2297], ["H", 0.989, 0.9462, 0.8875], ["H", 0.3894, 0.1078, 0.8489], ["H", 0.6648, 0.7083, 0.8704], ["H", 0.8104, 0.0166, 0.9219]]}, "definitions": "The barrier for holes is the channel's valence edge less the insulator's, and that for electrons is the insulator's conduction edge less the channel's. By our own rule, the glass's valence edge passes over one filled level for every 20 anions, which in oxides usually puts it 0.2 to 0.7 eV under the highest, and with nitrogen can put it further. Its conduction edge passes over up to as many empty levels that are spread over fewer than ten atoms.", "run_times": ["r²SCAN and HSE06 on the channel in our DFT code, 2 runs (3 to 12 atoms): 22 to 28 s each on 16 vCPUs (AMD EPYC, Intel Xeon).", "melt, quench and vibrations of the glass with PET-MAD, 6 runs (99 atoms): 888 to 1,535 s each on 4 vCPUs (AMD EPYC, Intel Xeon).", "r²SCAN relaxation of the glass in our DFT code, 6 runs (99 atoms): 70 to 394 s each on 16 vCPUs (AMD EPYC, Intel Xeon).", "levels of the glass in our DFT code, once with HSE06 and twice with dielectric-dependent PBE0, 6 runs (99 atoms): 195 to 486 s each on 16 vCPUs (AMD EPYC, Intel Xeon).", "melt and quench of the film with PET-MAD, 16 runs (123 atoms): 1,994 to 2,267 s each on 4 vCPUs (AMD EPYC).", "relaxation of the sheet on the film with PET-MAD and D3, 16 runs (159 atoms): 308 to 803 s each on 4 vCPUs (AMD EPYC, Intel Xeon).", "r²SCAN+rVV10 relaxation of the stack in our DFT code, 16 runs (159 atoms): 62 to 184 s each on 16 vCPUs (AMD EPYC, Intel Xeon)."]}